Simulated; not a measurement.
{"formula": "PbZr0.25Hf0.75O3", "space_group": "Pbam", "property": "random alloy", "of": {"alloy": "PbZr1-xHfxO3", "x": 0.75}, "method": {"name": "r²SCAN on a special quasirandom cell of 120 atoms, at 0 K and without the entropy of mixing; the gap is HSE06's without spin–orbit coupling, self-consistent on one k-point, plus what a dense mesh adds in the end members, and with degenerate band edges averaged", "program": "The DFT code, and icet 4.0 for the arrangement", "known_error": "In our tests on 56 compounds of Tl, Pb or Bi, HSE06 without spin–orbit coupling missed the measured gap by 0.5 eV on average, and was usually too wide; in 15 alloys, mostly of tetrahedral semiconductors, its bowing was 0.2 eV off on average."}, "notes": ["The gap with spin–orbit coupling is HSE06's, less the 0.31 eV that the coupling takes from the end members' gaps in r²SCAN, in proportion.", "In our tests two codes' mixing energies differed by up to 1.3 meV per atom, which here would be 0.03 eV in the interaction parameter.", "The distances are means over each shared site's 6 nearest atoms.", "The formation energy is relative to fcc Pb, hcp Hf, ω-Zr (lower in r²SCAN than its usual form) and O₂ molecules.", "Coordinates of k are in the reciprocal axes of the conventional cell."], "caution": "Some of these results are doubtful; see the notes after them.", "values": {"band_gap_eV": 3.83, "band_gap_with_spin_orbit_eV": 3.52, "gap_type": null, "valence_top_at": "Γ", "conduction_bottom_at": "Γ", "gaps_to_the_conduction_edge_at_other_points_eV": {"zone-boundary point k = (0.5, 0, 0)": 4.06}, "bowing_at_this_x_eV": 0.01, "end_members_gaps_in_this_structure_eV": {"PbZrO3": 3.86, "PbHfO3": 3.82}, "mixing_energy_meV_per_atom": 0.2, "interaction_parameter_eV_per_shared_site": 0.005, "formation_energy_eV_per_atom": -2.748, "density_g_per_cm3": 9.66, "volume_Å3_per_atom": 14.17, "volume_above_vegards_law_percent": 0.0, "mean_nearest_neighbour_distances_Å": {"Zr–O": 2.11, "Hf–O": 2.1}}, "structure": {"cell": {"a": 5.881, "b": 11.757, "c": 8.196}, "sites": [["Pb", "4g", 0.2053, 0.1302, 0], ["Pb", "4h", 0.198, 0.1245, 0.5], [{"Zr": 0.25, "Hf": 0.75}, "8i", 0.2409, 0.3762, 0.2503], ["O", "4e", 0, 0, 0.2936], ["O", "4f", 0, 0.5, 0.2684], ["O", "4g", 0.2026, 0.9021, 0], ["O", "4h", 0.2264, 0.8459, 0.5], ["O", "8i", 0.0295, 0.2391, 0.2217]], "relaxed_in": "r²SCAN", "starting_structure": "one between the relaxed PbZrO3 and PbHfO3, both begun in the structure of PbZrO3, which is a measured one from the Crystallography Open Database"}, "ground_state": {"method": "r²SCAN", "program": "dft", "energy_above_hull_meV_per_atom": 23}, "notes_on_the_results": {"notes": ["The direct and indirect gaps are too close to tell which is the smaller.", "Among measured and predicted phases the hull is of HfO2 (P2_1/c), PbO (P4/nmm) and ZrO2 (P2_1/c), and lies 23 meV per atom below the end members in this structure, from which the mixing energy is taken.", "The structure is the supercell's average, in PbZrO3's symmetry, and the atoms lie up to 0.03 Å from its sites. A learned potential took the relaxation's first steps, and DFT finished it."]}, "run_times": {"this_property": ["The learned potential PET-MAD, first guess at the structure, which DFT may not use, 2 runs (40 atoms): 10 to 19 s each on 4 vCPUs.", "r²SCAN single point, 3 runs (40 atoms): from 24 s (16 k-points, spin-polarised) to 78 s (80 k-points) on 4 vCPUs, summing to 2.4 min.", "r²SCAN relaxation (40 atoms, 16 k-points, 6 steps): 32 s on 4 vCPUs (AMD EPYC 9R45).", "r²SCAN single point with band energies, 3 runs (40 atoms, 16 k-points): from 6 s (bands at 6 k-points) to 29 s (bands at 42 k-points) on 16 vCPUs, summing to 44 s.", "r²SCAN+SOC single point with band energies (40 atoms, 12 k-points, bands at 11 k-points): 23 s on 16 vCPUs (AMD EPYC).", "r²SCAN single point, 3 runs (40 atoms): from 30 s (24 k-points) to 74 s (16 k-points, spin-polarised) on 4 vCPUs (Intel Xeon), summing to 2.4 min.", "r²SCAN single point (40 atoms, 80 k-points): 24 s on 16 vCPUs (Intel Xeon).", "r²SCAN relaxation, 2 runs: 18 s (40 atoms, 16 k-points, 5 steps) and 4.3 min (120 atoms, 2×2×2 k-mesh, 6 steps) on 16 vCPUs (Intel Xeon).", "r²SCAN single point with band energies, 4 runs: from 12 s (40 atoms, 16 k-points, bands at 6 k-points) to 50 s (120 atoms, 1 k-point, bands at 2 k-points) on 16 vCPUs, summing to 96 s.", "r²SCAN single point with band energies, 2 runs (40 atoms, 3 k-points, bands at 2 k-points): 13 to 17 s each on 4 vCPUs (Intel Xeon).", "The learned potential PET-MAD, relaxations of the shaken end members, with the choice of their supercell (120 atoms): 36 s on 4 vCPUs (Intel Xeon).", "HSE06 single point with band energies, 2 runs (40 atoms, 18 k-points, bands at 2 k-points): 39 to 49 s each on 32 vCPUs (Intel Xeon).", "HSE06 single point with band energies, 2 runs (40 atoms, 3 k-points, bands at 2 k-points): 82 to 92 s each on 16 vCPUs (Intel Xeon).", "icet and the learned potential PET-MAD, search for a special quasirandom structure, and its relaxation to start DFT from (120 atoms): 30 s on 4 vCPUs (Intel Xeon).", "r²SCAN+SOC single point with band energies, 2 runs (40 atoms, 3 k-points, bands at 2 k-points): 15 to 29 s each on 16 vCPUs (Intel Xeon).", "HSE06 single point with unfolded bands (120 atoms, 1 k-point, bands at 2 k-points): 44 min on 32 vCPUs (Intel Xeon).", "Together these used 28 vCPU-hours.", "Of these, the runs added for a random alloy's supercell (methods run: a learned potential, r²SCAN, HSE06, r²SCAN+SOC) used 28 vCPU-hours.", "A calculation may also rest on runs that weren't added for it.", "Its runs, timed or not, include those on its pure end members."]}}